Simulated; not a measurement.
{"formula": "Hf3Zr2In", "space_group": "Cmmm", "property": "orbital make-up of the electronic states", "method": {"name": "r²SCAN, with Löwdin's projections of the states", "program": "our DFT code", "known_error": "In our tests on 61 crystals, our DFT code and VASP agreed within 0.05 eV on a centre and 1 point on a share nine times in ten, but another choice of orbitals often changes a share by 10 to 60% of itself, and typically moves a centre by 0.1 eV, or by 0.3 for an early metal's d and 0.7 for a metal's p."}, "notes": ["Our DFT code projects the states on free atoms' orbitals, made orthogonal by Löwdin's method, and our own script averages over energy, so counts and shares are approximate.", "A shell's centre is the mean energy of the middle 80% of its filled states, over all its element's atoms, and its marks are the means around their 10% and 90% points. Its count includes its share of the bonds, so a formally empty shell has one too.", "Energies are from the Fermi level, and states are counted down to −17 eV. A shell may have gaps between its marks, so its centre is a mean and needn't be a level. Weight in a distant band can pull a mark far out, and the centre too.", "Densities of states are of both spins, and are converged to about 5%, except beside narrow peaks and in dips. Those at the Fermi level are averaged over about 0.1 eV, so beside a steep edge they take in its tail.", "The rest of the states lies in shells that aren't named, such as most elements' outer s, or in no orbital, as between the atoms. Most metals' empty p shells aren't projected on, so their neighbours' counts and shares take in part of that weight.", "These states are calculated without spin–orbit coupling, which would split Hf 5d and In 5p."], "values": {"filled_shells": {"Hf 5d": {"electrons_per_atom": 3.0, "centre_eV": -1.49, "lower_mark_eV": -3.6, "upper_mark_eV": -0.3}, "Zr 4d": {"electrons_per_atom": 3.1, "centre_eV": -1.49, "lower_mark_eV": -3.3, "upper_mark_eV": -0.3}, "In 5s": {"electrons_per_atom": 1.1, "centre_eV": -6.35, "lower_mark_eV": -7.5, "upper_mark_eV": -3.6}, "In 5p": {"electrons_per_atom": 2.5, "centre_eV": -2.49, "lower_mark_eV": -4.7, "upper_mark_eV": -0.7}}, "states_at_the_fermi_level_per_eV_per_atom": 1.05, "mean_states_per_eV_per_atom_in_ranges_from_the_fermi_level": {"−1.5 to 0 eV": 1.04, "−0.3 to 0 eV": 0.97, "0 to 0.3 eV": 1.15, "0 to 1.5 eV": 0.98}, "shares_at_the_fermi_level_percent": {"Hf 5d": 53, "Zr 4d": 34, "In 5p": 5, "the rest": 9}, "states_at_the_fermi_level_per_eV_per_atom_of_its_element": {"Hf 5d": 1.11, "Zr 4d": 1.07, "In 5s": 0.014, "In 5p": 0.29}}, "structure": {"cell": {"a": 4.441, "b": 13.658, "c": 4.41}, "sites": [["Hf", "2a", 0, 0, 0], ["Hf", "4i", 0, 0.3333, 0], ["Zr", "4j", 0, 0.1663, 0.5], ["In", "2c", 0.5, 0, 0.5]], "relaxed_in": "r²SCAN", "starting_structure": "a calculated one from the Alexandria database"}, "ground_state": {"method": "r²SCAN", "program": "our DFT code", "energy_above_hull_meV_per_atom": 59, "magnetic_order": "none"}, "notes_on_the_results": {"notes": ["Within 1.5 eV of the Fermi level the density of states, per eV and atom and averaged over about 0.1 eV, is highest (1.37) at the lower end of that range. Within 1.5 eV of the Fermi level it is lowest (0.49) at +1.45 eV."]}, "run_times": {"this_property": ["Our DFT code, r²SCAN single point with density of states (6 atoms, 648 k-points, 3,840-point k-mesh for the density of states): 35 s on 16 vCPUs (AMD EPYC)."]}}